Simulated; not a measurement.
{"formula": "Pd", "space_group": "I4/mmm", "property": "plasma frequency and Fermi velocity", "method": {"name": "r²SCAN", "program": "The DFT code and BoltzTraP2 26.3.1", "known_error": "In our tests on 28 metals, its plasma frequencies missed the measured ones by 13% in the median and were mostly too high, most of all in the magnets Fe and FeSn, at 1.7 and 2.6 times the measured."}, "notes": ["BoltzTraP2 interpolated the bands from 1063 irreducible k-points. The sums over the Fermi surface are at 300 K, without spin–orbit coupling. The plasma frequency is Drude's, unscreened. All electrons are taken to have one mean free path λ, which isn't calculated. Correlations that make electrons heavier are left out."], "caution": "The crystal's structure or ground state is in some doubt; see the notes after the results.", "structure": {"cell": {"a": 3.226, "c": 2.891}, "sites": [["Pd", "2a", 0, 0, 0]], "relaxed_in": "r²SCAN", "starting_structure": "a calculated one from the Alexandria database"}, "values": {"plasma_frequency_eV": 8.19, "rms_fermi_velocity_1e5_m_per_s": 5.18, "resistivity_times_mean_free_path_1e-16_ohm_m2": 4.49, "lowest_plasma_frequency_eV": 8.12, "highest_plasma_frequency_eV": 8.33, "resistivity_times_mean_free_path_along_best_axis_1e-16_ohm_m2": 4.36, "resistivity_times_mean_free_path_along_worst_axis_1e-16_ohm_m2": 4.56}, "measured": ["Measured on Pd (Fm-3m): plasma energy 5.5 eV.", "Measured on Pd (Fm-3m): plasma energy 5.46 eV (Drude fit by eye to infrared optical constants).", "Measured on Pd (Fm-3m): plasma energy 6.5 eV (crystalline, Drude fit)."], "ground_state": {"method": "r²SCAN", "program": "dft", "energy_above_hull_meV_per_atom": 50, "magnetic_order": "none"}, "notes_on_the_results": {"notes": ["The plasma frequency is 8.12 eV in the ab plane and 8.33 along c, with a root mean square of 8.19. On their own k-mesh, these sums have 1.44 states per eV and atom at the Fermi level.", "The resistivity times λ is 4.56 × 10⁻¹⁶ Ω m² in the ab plane and 4.36 along c, with a harmonic mean of 4.49.", "The remaining notes are on the crystal's structure and ground state.", "Another structure of this formula, a measured one (COD 9008478) in space group Fm-3m, lies 49 meV per atom below the crystal."]}, "run_times": {"this_property": ["r²SCAN single point with band energies, 3 runs (1 atom, 2,916 k-points): from 5 s (bands at 320 k-points) to 9 s (bands at 1,063 k-points) on 4 vCPUs (AMD EPYC), summing to 21 s.", "BoltzTraP2, band interpolation and Boltzmann transport, 2 runs (1 atom, 4 bands): 10 s (405 irreducible k-points) and 15 s (1,063 irreducible k-points) on 4 vCPUs (AMD EPYC).", "Together these used 3.1 vCPU-minutes."]}}